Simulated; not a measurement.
{"subject": "Diffusion of Ti along the Σ9 (114)[1-10] symmetric tilt boundary of Ir (fcc)", "series": ["Solutes and the host's own atoms diffusing along the Σ9 (114)[1-10] symmetric tilt boundary of Ir (fcc), in which the moving element changes", "Diffusion of Ti along grain boundaries of Ir (fcc), in which the boundary changes", "Diffusion of Ti along the Σ9 (114)[1-10] symmetric tilt boundary of metals, in which the host changes"], "method": "Plane-wave PAW r²SCAN, at a cutoff of 570 eV, with no spin–orbit coupling, zero-point energy, tunnelling or entropy. The periodic cell has 200 sites and one defect, 10.9 Å from its images. Its size is fixed, as are the atoms at its second boundary, 11.6 Å away. The perfect crystal's cell has 108 sites, and meshes that are about as dense. A learned potential proposed the defect's forms and the hops between them, some of several atoms at once, within about 4.5 Å of the boundary. An optimiser of ours then relaxed on r²SCAN's forces the forms that might be lowest, and the forms and saddles of the lowest routes, aiming at 0.03 eV/Å, on 4 k-points and with a Gaussian smearing of 0.25 eV. Those runs had no spin. It passed by those of the host's hops that the potential, corrected by the case's DFT results, put about 0.3 eV or more under their route's top. For some lesser hop it found only a path that stays under the route's top, and no saddle. Hops in which atoms pass from site to site in a ring round the cell were left out. Each relaxed hop was traced from end to end, in steps that move no atom by more than about 1 Å, so a short one may have no points but its ends and its top. No frequencies were calculated. Each energy is a single point on 21 k-points, with a search for lower electronic states, extrapolated from a smearing of 0.15 eV. There the program solves a few k-points and interpolates to the rest, and the search's trials take a coarser mesh. The other methods are such single points on r²SCAN's deciding structures, on 21 k-points, scaled to their own volume of Ir: PBEsol (330 eV, lengths × 0.9959) and RPBE (330 eV, lengths × 1.011). Lengths, charges and moments are r²SCAN's. A route is a chain of hops that carries Ti on without end, at least partly along the named direction, and its migration barrier is its highest point over that defect's lowest form. A guest and its vacancy or extra atom travel together, within about half the cell's width, so routes on which they part are left out. Each activation energy counts from the lowest state in its own cell, so where the boundary binds the mover it can have a higher one than the crystal and still carry more. An activation energy adds the cost of forming that defect from the lowest state of Ti in the same cell, with the host's atoms taken from or given to the perfect crystal.", "known_errors": "In random cases without a gap, a second search, twice as hard and on another potential, changed the easiest direction's value by 0.03 eV on average (2% of the mean value), and by over 0.1 eV in 4 of 32, and the other direction's by 0.02 eV on average (1% of the mean value), and by over 0.1 eV in 3 of 32. In tests, mostly of metals' grain boundaries, a new search in a cell of about twice the area changed the easiest direction's value by 0.15 eV on average (8% of the mean value), and by over 0.1 eV in 7 of 12, and the other direction's by 0.13 eV on average (6% of the mean value), and by over 0.1 eV in 3 of 11. One ordered boundary or interface at 0 K isn't a real one, which is more disordered and has many routes.", "lab_check": "This sort missed its lab check, of activation energies in metals. Differences between guests in one metal were off by 0.41 eV, or 148% of their measured size. Differences between metals' self-diffusion were off by 0.50 eV, or 54% of their measured size. Most guests' measurements are of the triple product, which includes segregation, and were compared with the route's top over the guest in the perfect crystal. The median of three of our higher-energy boundaries stood for a polycrystal. Each was taken in its easiest direction, though a real polycrystal needs the harder ones too.", "clean_boundary": {"method": "r²SCAN", "crystal": "fcc", "sigma": 9, "disorientation_deg": 38.94, "energy_J_m2": 1.63, "excess_volume_A": 0.31, "work_of_separation_J_m2": 4.76, "roomiest_hole_radius_A": 2.07, "roomiest_hole_radius_in_the_bulk_A": 1.92, "repeat_in_coincidence_cells": 1, "found_by": "A search of 18,417 trials on interatomic potentials, ranked by the learned PET-MAD, varied the grains' slide, the boundary's number of atoms and its repeat, at the crystal's composition. r²SCAN relaxed the lowest candidates, and this is the lowest of those that ended soundly, or the simplest that ties with it. Another form lies within 3% of its energy."}, "doubts": ["Some of these results are doubtful; see the notes after them."], "in_the_perfect_crystal": [{"defect": "Ti on a site", "searched": {"PET-MAD": {"starts": 5, "forms": 1}, "r²SCAN": {"forms": 1}}, "forms": [{"form": "A", "Ti": {"neighbours_A": {"Ir": [2.7, 2.7, 2.7, 2.7, 2.7, 2.71, 2.71, 2.71, 2.71, 2.71, 2.71, 2.71]}, "next_atom_beyond_those_A": 3.83, "Voronoi_volume_A3": 14.0, "from_the_nearest_Ir_site_A": 0.0, "Bader_charge_e": 1.62}, "over_the_lowest_form_eV": {"r²SCAN": 0.0}}], "lowest_form_over_the_lowest_state_of_Ti_here_eV": {"r²SCAN": 0.0, "PBEsol": 0.0, "RPBE": 0.0}}, {"defect": "Ti in place of Ir, with one Ir vacancy", "searched": {"PET-MAD": {"starts": 20, "forms": 6, "paths": 14}, "r²SCAN": {"forms": 5, "paths": 3, "further_tops_looked_at": 3}}, "forms": [{"form": "A", "Ti": {"neighbours_A": {"Ir": [2.68, 2.68, 2.68, 2.68, 2.71, 2.71, 2.71, 2.72, 2.73, 2.73, 2.73, 2.78]}, "next_atom_beyond_those_A": 3.8, "Voronoi_volume_A3": 14.1, "from_the_nearest_Ir_site_A": 0.05, "Bader_charge_e": 1.63}, "emptiest_Ir_site_before_it_was_emptied": {"neighbours_A": {"Ir": [2.72, 2.72, 2.72, 2.72, 2.72, 2.72, 2.72, 2.72, 2.72, 2.72, 2.72, 2.72]}, "next_atom_beyond_those_A": 3.84, "Voronoi_volume_A3": 14.2}, "nearest_atom_to_that_site_now_A": 2.68, "Ti_to_that_A": 5.38, "over_the_lowest_form_eV": {"r²SCAN": 0.0}}, {"form": "B", "Ti": {"neighbours_A": {"Ir": [2.7, 2.7, 2.7, 2.7, 2.71, 2.71, 2.71, 2.71, 2.71, 2.71, 2.71, 2.71]}, "next_atom_beyond_those_A": 3.83, "Voronoi_volume_A3": 14.0, "from_the_nearest_Ir_site_A": 0.0, "Bader_charge_e": 1.62}, "emptiest_Ir_site_before_it_was_emptied": {"neighbours_A": {"Ir": [2.72, 2.72, 2.72, 2.72, 2.72, 2.72, 2.72, 2.72, 2.72, 2.72, 2.72, 2.72]}, "next_atom_beyond_those_A": 3.84, "Voronoi_volume_A3": 14.2}, "nearest_atom_to_that_site_now_A": 2.66, "Ti_to_that_A": 7.19, "over_the_lowest_form_eV": {"r²SCAN": 0.06}}, {"form": "C", "Ti": {"neighbours_A": {"Ir": [2.7, 2.7, 2.7, 2.7, 2.7, 2.7, 2.7, 2.71, 2.71, 2.71, 2.73, 2.73]}, "next_atom_beyond_those_A": 3.83, "Voronoi_volume_A3": 14.0, "from_the_nearest_Ir_site_A": 0.0, "Bader_charge_e": 1.62}, "emptiest_Ir_site_before_it_was_emptied": {"neighbours_A": {"Ir": [2.72, 2.72, 2.72, 2.72, 2.72, 2.72, 2.72, 2.72, 2.72, 2.72, 2.72, 2.72]}, "next_atom_beyond_those_A": 3.84, "Voronoi_volume_A3": 14.2}, "nearest_atom_to_that_site_now_A": 2.67, "Ti_to_that_A": 4.71, "over_the_lowest_form_eV": {"r²SCAN": 0.2}}, {"form": "D", "Ti": {"neighbours_A": {"Ir": [2.66, 2.66, 2.66, 2.66, 2.69, 2.69, 2.75, 2.75, 2.75, 2.75, 2.79]}, "next_atom_beyond_those_A": 3.73, "Voronoi_volume_A3": 15.3, "from_the_nearest_Ir_site_A": 0.1, "Bader_charge_e": 1.62}, "emptiest_Ir_site_before_it_was_emptied": {"neighbours_A": {"Ir": [2.72, 2.72, 2.72, 2.72, 2.72, 2.72, 2.72, 2.72, 2.72, 2.72, 2.72, 2.72]}, "next_atom_beyond_those_A": 3.84, "Voronoi_volume_A3": 14.2}, "nearest_atom_to_that_site_now_A": 2.62, "Ti_to_that_A": 2.62, "over_the_lowest_form_eV": {"r²SCAN": 0.29}}], "lowest_form_over_the_lowest_state_of_Ti_here_eV": {"r²SCAN": 1.58, "PBEsol": 1.83, "RPBE": 1.5}, "main_hops": [{"hop": 1, "between_forms": ["D", "D"], "atoms_that_move_A": [["Ti", 2.52]], "Ti_at_the_top": {"neighbours_A": {"Ir": [2.44, 2.45, 2.45, 2.45]}, "next_atom_beyond_those_A": 2.96, "Voronoi_volume_A3": 17.6, "Bader_charge_e": 1.63}, "top_over_its_two_ends_eV": {"r²SCAN": [1.57, 1.57]}, "top_over_the_lowest_form_eV": {"r²SCAN": 1.87}}, {"hop": 2, "between_forms": ["A", "C"], "atoms_that_move_A": [["Ir", 2.66]], "Ir_at_the_top": {"neighbours_A": {"Ir": [2.47, 2.49, 2.49, 2.52, 2.88, 2.88, 2.92, 2.93]}, "next_atom_beyond_those_A": 3.58, "Voronoi_volume_A3": 17.7, "Bader_charge_e": 0.09}, "top_over_its_two_ends_eV": {"r²SCAN": [2.79, 2.6]}, "top_over_the_lowest_form_eV": {"r²SCAN": 2.79}}, {"hop": 3, "between_forms": ["C", "D"], "atoms_that_move_A": [["Ir", 2.66]], "Ir_at_the_top": {"neighbours_A": {"Ir": [2.48, 2.49, 2.49, 2.51, 2.85, 2.9, 2.93, 2.97]}, "next_atom_beyond_those_A": 3.52, "Voronoi_volume_A3": 17.7, "Bader_charge_e": 0.06}, "top_over_its_two_ends_eV": {"r²SCAN": [2.66, 2.56]}, "top_over_the_lowest_form_eV": {"r²SCAN": 2.86}}], "lowest_route_in_any_direction": {"hops_in_a_repeat": 7, "repeat_A": 2.72, "highest_hop": 3, "migration_barrier_eV": {"r²SCAN": 2.86, "PBEsol": 2.97, "RPBE": 2.66}}}, {"defect": "Ti as an interstitial, or on a site beside an interstitial Ir atom", "not_calculated": "The learned potential put this defect's forms, and any routes that it found, over 1 eV above another's."}], "at_the_boundary": [{"defect": "Ti on a site", "searched": {"PET-MAD": {"starts": 35, "forms": 19}, "r²SCAN": {"forms": 2}}, "forms": [{"form": "A", "Ti": {"height_A": 1.97, "neighbours_A": {"Ir": [2.65, 2.71, 2.71, 2.71, 2.71, 2.82, 2.85, 2.85, 2.86, 2.93, 2.93, 3.29, 3.29]}, "next_atom_beyond_those_A": 3.75, "Voronoi_volume_A3": 16.0, "from_the_nearest_Ir_site_A": 0.25, "Bader_charge_e": 1.65}, "over_the_lowest_form_eV": {"r²SCAN": 0.0}}, {"form": "B", "Ti": {"height_A": 0.75, "neighbours_A": {"Ir": [2.64, 2.64, 2.68, 2.68, 2.74, 2.75, 2.75, 2.75, 2.89, 2.89, 3.03, 3.03]}, "next_atom_beyond_those_A": 3.76, "Voronoi_volume_A3": 15.3, "from_the_nearest_Ir_site_A": 0.26, "Bader_charge_e": 1.64}, "over_the_lowest_form_eV": {"r²SCAN": 0.06}}], "lowest_form_over_the_lowest_state_of_Ti_here_eV": {"r²SCAN": 0.0, "PBEsol": 0.0, "RPBE": 0.0}}, {"defect": "Ti in place of Ir, with one Ir vacancy", "searched": {"PET-MAD": {"starts": 292, "forms": 286, "paths": 679}, "r²SCAN": {"forms": 33, "paths": 26, "further_tops_looked_at": 18}}, "forms": [{"form": "A", "Ti": {"height_A": 1.95, "neighbours_A": {"Ir": [2.66, 2.71, 2.71, 2.72, 2.73, 2.81, 2.84, 2.85, 2.86, 2.94, 2.94, 3.21, 3.23]}, "next_atom_beyond_those_A": 3.76, "Voronoi_volume_A3": 16.0, "from_the_nearest_Ir_site_A": 0.26, "Bader_charge_e": 1.65}, "emptiest_Ir_site_before_it_was_emptied": {"height_A": 0.51, "neighbours_A": {"Ir": [2.61, 2.61, 2.61, 2.61, 2.69, 2.69, 2.72, 2.72, 2.87, 2.87, 2.93]}, "next_atom_beyond_those_A": 3.62, "Voronoi_volume_A3": 15.0}, "nearest_atom_to_that_site_now_A": 2.48, "Ti_to_that_A": 5.13, "over_the_lowest_form_eV": {"r²SCAN": 0.0}}, {"form": "B", "Ti": {"height_A": 1.86, "neighbours_A": {"Ir": [2.71, 2.71, 2.72, 2.76, 2.76, 2.78, 2.78, 3.08, 3.08, 3.08, 3.11, 3.11]}, "next_atom_beyond_those_A": 3.62, "Voronoi_volume_A3": 17.6, "from_the_nearest_Ir_site_A": 0.45, "Bader_charge_e": 1.66}, "emptiest_Ir_site_before_it_was_emptied": {"height_A": 1.62, "neighbours_A": {"Ir": [2.61, 2.61, 2.63, 2.63, 2.68, 2.68, 2.7, 2.72, 2.72, 2.77, 2.77]}, "next_atom_beyond_those_A": 3.67, "Voronoi_volume_A3": 14.3}, "nearest_atom_to_that_site_now_A": 2.36, "Ti_to_that_A": 2.36, "over_the_lowest_form_eV": {"r²SCAN": 0.09}}, {"form": "C", "Ti": {"height_A": 1.98, "neighbours_A": {"Ir": [2.68, 2.73, 2.74, 2.76, 2.77, 2.83, 2.87, 2.88, 2.91, 2.94, 3.23, 3.32]}, "next_atom_beyond_those_A": 3.73, "Voronoi_volume_A3": 18.1, "from_the_nearest_Ir_site_A": 0.23, "Bader_charge_e": 1.66}, "emptiest_Ir_site_before_it_was_emptied": {"height_A": 2.2, "neighbours_A": {"Ir": [2.7, 2.7, 2.7, 2.72, 2.72, 2.74, 2.75, 2.75, 2.77, 2.77, 3.0]}, "next_atom_beyond_those_A": 3.62, "Voronoi_volume_A3": 15.8}, "nearest_atom_to_that_site_now_A": 2.66, "Ti_to_that_A": 2.66, "over_the_lowest_form_eV": {"r²SCAN": 0.26}}, {"form": "D", "Ti": {"height_A": 1.95, "neighbours_A": {"Ir": [2.67, 2.7, 2.71, 2.77, 2.8, 2.81, 2.82, 2.85, 2.87, 2.91, 2.91, 3.0, 3.14]}, "next_atom_beyond_those_A": 3.8, "Voronoi_volume_A3": 15.7, "from_the_nearest_Ir_site_A": 0.26, "Bader_charge_e": 1.64}, "emptiest_Ir_site_before_it_was_emptied": {"height_A": 0.78, "neighbours_A": {"Ir": [2.65, 2.67, 2.67, 2.69, 2.69, 2.72, 2.72, 2.83, 2.83, 2.84, 3.0]}, "next_atom_beyond_those_A": 3.8, "Voronoi_volume_A3": 15.6}, "nearest_atom_to_that_site_now_A": 2.18, "Ti_to_that_A": 3.88, "over_the_lowest_form_eV": {"r²SCAN": 0.51}}, {"form": "E", "Ti": {"height_A": 1.65, "neighbours_A": {"Ir": [2.53, 2.59, 2.65, 2.69, 2.71, 2.72, 2.76, 2.77, 2.77, 2.81, 2.82]}, "next_atom_beyond_those_A": 3.62, "Voronoi_volume_A3": 15.0, "from_the_nearest_Ir_site_A": 0.08, "Bader_charge_e": 1.61}, "emptiest_Ir_site_before_it_was_emptied": {"height_A": 1.7, "neighbours_A": {"Ir": [2.61, 2.61, 2.66, 2.69, 2.69, 2.72, 2.72, 2.72, 2.72, 2.87, 2.87, 2.89]}, "next_atom_beyond_those_A": 3.67, "Voronoi_volume_A3": 14.3}, "nearest_atom_to_that_site_now_A": 2.5, "Ti_to_that_A": 2.66, "over_the_lowest_form_eV": {"r²SCAN": 0.61}}, {"form": "F", "Ti": {"height_A": 0.74, "neighbours_A": {"Ir": [2.65, 2.66, 2.67, 2.67, 2.73, 2.74, 2.74, 2.75, 2.91, 2.91, 2.96]}, "next_atom_beyond_those_A": 3.75, "Voronoi_volume_A3": 16.1, "from_the_nearest_Ir_site_A": 0.3, "Bader_charge_e": 1.64}, "emptiest_Ir_site_before_it_was_emptied": {"height_A": 0.57, "neighbours_A": {"Ir": [2.72, 2.72, 2.72, 2.72, 2.74, 2.74, 2.76, 2.76, 2.76, 2.76, 2.89]}, "next_atom_beyond_those_A": 3.39, "Voronoi_volume_A3": 15.4}, "nearest_atom_to_that_site_now_A": 2.64, "Ti_to_that_A": 3.12, "over_the_lowest_form_eV": {"r²SCAN": 0.78}}, {"form": "G", "Ti": {"height_A": 0.52, "neighbours_A": {"Ir": [2.7, 2.73, 2.73, 2.73, 2.73, 2.74, 2.75, 2.76, 2.76, 2.77, 2.98, 3.24]}, "next_atom_beyond_those_A": 3.85, "Voronoi_volume_A3": 15.8, "from_the_nearest_Ir_site_A": 0.1, "Bader_charge_e": 1.63}, "emptiest_Ir_site_before_it_was_emptied": {"height_A": 0.88, "neighbours_A": {"Ir": [2.67, 2.67, 2.7, 2.7, 2.71, 2.71, 2.72, 2.72, 2.74, 2.74]}, "next_atom_beyond_those_A": 3.39, "Voronoi_volume_A3": 15.4}, "nearest_atom_to_that_site_now_A": 2.52, "Ti_to_that_A": 3.3, "over_the_lowest_form_eV": {"r²SCAN": 1.03}}, {"form": "H", "Ti": {"height_A": 1.73, "neighbours_A": {"Ir": [2.57, 2.61, 2.66, 2.66, 2.66, 2.68, 2.74, 2.77, 2.82, 2.89, 2.94]}, "next_atom_beyond_those_A": 3.64, "Voronoi_volume_A3": 15.6, "from_the_nearest_Ir_site_A": 0.17, "Bader_charge_e": 1.63}, "emptiest_Ir_site_before_it_was_emptied": {"height_A": 2.88, "neighbours_A": {"Ir": [2.68, 2.68, 2.72, 2.72, 2.72, 2.72, 2.76, 2.76, 2.77, 2.77, 2.8, 2.91]}, "next_atom_beyond_those_A": 3.66, "Voronoi_volume_A3": 14.7}, "nearest_atom_to_that_site_now_A": 2.57, "Ti_to_that_A": 2.57, "over_the_lowest_form_eV": {"r²SCAN": 1.06}}], "lowest_form_over_the_lowest_state_of_Ti_here_eV": {"r²SCAN": 1.23, "PBEsol": 1.41, "RPBE": 1.14}, "main_hops": [{"hop": 1, "between_forms": ["C", "C"], "atoms_that_move_A": [["Ti", 2.57]], "Ti_at_the_top": {"height_A": 1.69, "neighbours_A": {"Ir": [2.59, 2.72, 2.75, 2.8, 2.81, 2.86, 2.92, 2.94, 3.19]}, "next_atom_beyond_those_A": 3.32, "Voronoi_volume_A3": 19.8, "Bader_charge_e": 1.66}, "top_over_its_two_ends_eV": {"r²SCAN": [0.52, 0.52]}, "top_over_the_lowest_form_eV": {"r²SCAN": 0.78}}, {"hop": 2, "between_forms": ["one that isn't listed", "one that isn't listed"], "atoms_that_move_A": [["Ir", 2.49]], "Ir_at_the_top": {"height_A": 0.21, "neighbours_A": {"Ir": [2.5, 2.61, 2.76, 2.76, 2.77], "Ti": [2.51]}, "next_atom_beyond_those_A": 3.16, "Voronoi_volume_A3": 18.8, "Bader_charge_e": -0.16}, "top_over_the_lowest_form_eV": {"r²SCAN": 1.35}}, {"hop": 3, "between_forms": ["C", "D"], "atoms_that_move_A": [["Ir", 2.85]], "Ir_at_the_top": {"height_A": 0.12, "neighbours_A": {"Ir": [2.6, 2.61, 2.63, 2.64, 2.73, 2.79, 3.01], "Ti": [3.17]}, "next_atom_beyond_those_A": 3.34, "Voronoi_volume_A3": 18.9, "Bader_charge_e": -0.02}, "top_over_its_two_ends_eV": {"r²SCAN": [1.18, 0.92]}, "top_over_the_lowest_form_eV": {"r²SCAN": 1.43}}, {"hop": 4, "between_forms": ["F", "G"], "atoms_that_move_A": [["Ti", 3.03]], "Ti_at_the_top": {"height_A": 0.11, "neighbours_A": {"Ir": [2.44, 2.45, 2.48, 2.74, 2.74, 2.75, 2.99, 3.06]}, "next_atom_beyond_those_A": 3.46, "Voronoi_volume_A3": 18.5, "Bader_charge_e": 1.63}, "top_over_its_two_ends_eV": {"r²SCAN": [1.39, 1.15]}, "top_over_the_lowest_form_eV": {"r²SCAN": 2.17}}, {"hop": 5, "between_forms": ["one that isn't listed", "one that isn't listed"], "atoms_that_move_A": [["Ir", 2.53]], "Ir_at_the_top": {"height_A": 2.06, "neighbours_A": {"Ti": [2.47], "Ir": [2.51, 2.56, 2.62, 2.75, 2.83, 3.07]}, "next_atom_beyond_those_A": 3.21, "Voronoi_volume_A3": 18.0, "Bader_charge_e": -0.17}, "top_over_the_lowest_form_eV": {"r²SCAN": 2.51}}, {"hop": 6, "between_forms": ["H", "E"], "atoms_that_move_A": [["Ir", 2.67]], "Ir_at_the_top": {"height_A": 2.13, "neighbours_A": {"Ti": [2.5], "Ir": [2.51, 2.6, 2.61, 2.65, 2.77, 3.07, 3.09, 3.19]}, "next_atom_beyond_those_A": 3.55, "Voronoi_volume_A3": 17.9, "Bader_charge_e": -0.13}, "top_over_its_two_ends_eV": {"r²SCAN": [1.51, 1.95]}, "top_over_the_lowest_form_eV": {"r²SCAN": 2.57}}], "lowest_route_along_[1-10]": {"hops_in_a_repeat": 7, "repeat_A": {"[1-10]": 2.72, "[22-1]": 0.0}, "highest_hop": 3, "migration_barrier_eV": {"r²SCAN": 1.43, "PBEsol": 1.45, "RPBE": 1.3}}, "lowest_route_along_[22-1]": {"hops_in_a_repeat": 35, "repeat_A": {"[1-10]": 0.0, "[22-1]": 11.54}, "highest_hop": 6, "migration_barrier_eV": {"r²SCAN": 2.57, "PBEsol": 2.75, "RPBE": 2.47}}}, {"defect": "Ti as an interstitial, or on a site beside an interstitial Ir atom", "searched": {"PET-MAD": {"starts": 227, "forms": 109, "paths": 1464}, "r²SCAN": {"forms": 28, "paths": 15, "further_tops_looked_at": 6}}, "forms": [{"form": "A", "Ti": {"height_A": 0.83, "neighbours_A": {"Ir": [2.48, 2.57, 2.63, 2.67, 2.69, 2.8, 2.8, 2.85, 2.92, 2.99, 3.08]}, "next_atom_beyond_those_A": 3.75, "Voronoi_volume_A3": 15.8, "from_the_nearest_Ir_site_A": 0.08, "Bader_charge_e": 1.62}, "Ir_atom_farthest_off_a_site": {"height_A": 1.35, "neighbours_A": {"Ir": [2.44, 2.45, 2.6, 2.6, 2.61, 2.62, 2.67, 2.69, 2.8]}, "next_atom_beyond_those_A": 3.73, "Voronoi_volume_A3": 14.3, "from_the_nearest_Ir_site_A": 1.46}, "Ti_to_that_A": 4.19, "host_atoms_well_off_their_sites": 3, "over_the_lowest_form_eV": {"r²SCAN": 0.0}}, {"form": "B", "Ti": {"height_A": 0.65, "neighbours_A": {"Ir": [2.57, 2.58, 2.66, 2.68, 2.74, 2.8, 2.8, 2.83, 2.89, 2.9, 3.04, 3.29]}, "next_atom_beyond_those_A": 3.68, "Voronoi_volume_A3": 15.5, "from_the_nearest_Ir_site_A": 0.43, "Bader_charge_e": 1.63}, "Ir_atom_farthest_off_a_site": {"height_A": 1.35, "neighbours_A": {"Ir": [2.43, 2.44, 2.6, 2.6, 2.61, 2.62, 2.67, 2.68, 2.78]}, "next_atom_beyond_those_A": 3.75, "Voronoi_volume_A3": 14.3, "from_the_nearest_Ir_site_A": 1.47}, "Ti_to_that_A": 4.01, "host_atoms_well_off_their_sites": 3, "over_the_lowest_form_eV": {"r²SCAN": 0.05}}, {"form": "C", "Ti": {"height_A": 1.04, "neighbours_A": {"Ir": [2.38, 2.49, 2.57, 2.59, 2.67, 2.78, 2.88, 2.89, 2.89]}, "next_atom_beyond_those_A": 3.18, "Voronoi_volume_A3": 15.4, "from_the_nearest_Ir_site_A": 0.4, "Bader_charge_e": 1.59}, "Ir_atom_farthest_off_a_site": {"height_A": 0.51, "neighbours_A": {"Ti": [2.38], "Ir": [2.38, 2.43, 2.44, 2.49, 2.75, 2.76, 2.84]}, "next_atom_beyond_those_A": 3.28, "Voronoi_volume_A3": 13.9, "from_the_nearest_Ir_site_A": 1.84}, "Ti_to_that_A": 2.38, "host_atoms_well_off_their_sites": 1, "over_the_lowest_form_eV": {"r²SCAN": 0.57}}, {"form": "D", "Ti": {"height_A": 1.71, "neighbours_A": {"Ir": [2.52, 2.57, 2.59, 2.64, 2.67, 2.68, 2.69, 2.71, 2.74, 2.83, 2.84, 2.87]}, "next_atom_beyond_those_A": 3.7, "Voronoi_volume_A3": 13.7, "from_the_nearest_Ir_site_A": 0.2, "Bader_charge_e": 1.6}, "Ir_atom_farthest_off_a_site": {"height_A": 0.46, "neighbours_A": {"Ir": [2.4, 2.41, 2.42, 2.47, 2.49, 2.77, 2.78, 2.81]}, "next_atom_beyond_those_A": 3.35, "Voronoi_volume_A3": 14.1, "from_the_nearest_Ir_site_A": 1.81}, "Ti_to_that_A": 4.71, "host_atoms_well_off_their_sites": 1, "over_the_lowest_form_eV": {"r²SCAN": 0.66}}, {"form": "E", "Ti": {"height_A": 1.37, "neighbours_A": {"Ir": [2.39, 2.39, 2.51, 2.56, 2.56, 2.69, 2.72, 2.75, 2.75]}, "next_atom_beyond_those_A": 3.63, "Voronoi_volume_A3": 14.0, "from_the_nearest_Ir_site_A": 1.48, "Bader_charge_e": 1.54}, "host_atoms_well_off_their_sites": 2, "over_the_lowest_form_eV": {"r²SCAN": 1.01}}, {"form": "F", "Ti": {"height_A": 0.71, "neighbours_A": {"Ir": [2.34, 2.53, 2.53, 2.54, 2.54, 2.61, 2.68, 2.68, 2.8, 2.8]}, "next_atom_beyond_those_A": 3.3, "Voronoi_volume_A3": 13.3, "from_the_nearest_Ir_site_A": 0.53, "Bader_charge_e": 1.55}, "Ir_atom_farthest_off_a_site": {"height_A": 0.51, "neighbours_A": {"Ti": [2.34], "Ir": [2.42, 2.42, 2.46, 2.47, 2.75, 2.76, 2.82]}, "next_atom_beyond_those_A": 3.39, "Voronoi_volume_A3": 13.8, "from_the_nearest_Ir_site_A": 1.82}, "Ti_to_that_A": 2.34, "host_atoms_well_off_their_sites": 1, "over_the_lowest_form_eV": {"r²SCAN": 1.05}}], "lowest_form_over_the_lowest_state_of_Ti_here_eV": {"r²SCAN": 2.37, "PBEsol": 2.64, "RPBE": 2.24}, "main_hops": [{"hop": 1, "between_forms": ["A", "one that isn't listed"], "atoms_that_move_A": [["Ir", 1.67], ["Ir", 1.23]], "Ir_at_the_top": {"height_A": 0.89, "neighbours_A": {"Ir": [2.41, 2.48, 2.54, 2.64, 2.65, 2.67, 2.83, 2.98]}, "next_atom_beyond_those_A": 3.22, "Voronoi_volume_A3": 15.6, "Bader_charge_e": 0.03}, "top_over_the_lowest_form_eV": {"r²SCAN": 0.93}}, {"hop": 2, "between_forms": ["E", "C"], "atoms_that_move_A": [["Ti", 1.22], ["Ir", 0.96], ["Ir", 0.96]], "Ti_at_the_top": {"height_A": 1.39, "neighbours_A": {"Ir": [2.37, 2.38, 2.47, 2.51, 2.65, 2.68, 2.71, 2.73, 2.88]}, "next_atom_beyond_those_A": 3.42, "Voronoi_volume_A3": 14.0, "Bader_charge_e": 1.54}, "top_over_its_two_ends_eV": {"r²SCAN": [0.02, 0.47]}, "top_over_the_lowest_form_eV": {"r²SCAN": 1.03}}, {"hop": 3, "between_forms": ["F", "D"], "atoms_that_move_A": [["Ti", 2.53], ["Ir", 2.42], ["Ir", 2.0], ["Ir", 1.94]], "Ti_at_the_top": {"height_A": 0.85, "neighbours_A": {"Ir": [2.33, 2.34, 2.43, 2.44, 2.55, 2.64, 2.69, 2.79]}, "next_atom_beyond_those_A": 2.95, "Voronoi_volume_A3": 13.2, "Bader_charge_e": 1.48}, "top_over_its_two_ends_eV": {"r²SCAN": [2.74, 3.14]}, "top_over_the_lowest_form_eV": {"r²SCAN": 3.79}}], "lowest_route_along_[1-10]": {"hops_in_a_repeat": 10, "repeat_A": {"[1-10]": 2.72, "[22-1]": 0.0}, "highest_hop": 2, "migration_barrier_eV": {"r²SCAN": 1.03, "PBEsol": 0.88, "RPBE": 0.92}}, "lowest_route_along_[22-1]": {"hops_in_a_repeat": 10, "repeat_A": {"[1-10]": 2.72, "[22-1]": 11.54}, "highest_hop": 3, "migration_barrier_eV": {"r²SCAN": 3.79, "PBEsol": 3.73, "RPBE": 3.46}}}], "result": {"in the perfect crystal": {"carried_in_r²SCAN_by": "Ti in place of Ir, with one Ir vacancy", "activation_energy_eV": {"r²SCAN": 4.43, "PBEsol": 4.8, "RPBE": 4.15}}, "along [1-10]": {"carried_in_r²SCAN_by": "Ti in place of Ir, with one Ir vacancy", "activation_energy_eV": {"r²SCAN": 2.67, "PBEsol": 2.86, "RPBE": 2.44}}, "along [22-1]": {"carried_in_r²SCAN_by": "Ti in place of Ir, with one Ir vacancy", "activation_energy_eV": {"r²SCAN": 3.8, "PBEsol": 4.16, "RPBE": 3.61}}, "segregation_energy_eV_negative_if_bound": {"r²SCAN": -0.4, "PBEsol": -0.45, "RPBE": -0.41}, "easiest_top_over_the_lowest_state_in_the_perfect_crystal_eV": {"r²SCAN": 2.26, "PBEsol": 2.42, "RPBE": 2.03}, "easiest_direction_less_the_perfect_crystal_eV": {"r²SCAN": -1.77, "PBEsol": -1.93, "RPBE": -1.71}, "agreement": "The methods agree on the sign. In r²SCAN, PBEsol and RPBE the activation energy is lower along the boundary. They span 0.22 eV, or 11% of the largest.", "with_the_segregation_energy_counted": {"about": "That difference plus the segregation energy is the change in the activation energy of the flux of Ti, while it's dilute and in equilibrium with the perfect crystal. A strongly bound one soon fills its sites, and then gains less.", "easiest_direction_less_the_perfect_crystal_eV": {"r²SCAN": -2.17, "PBEsol": -2.38, "RPBE": -2.12}, "agreement": "The methods agree on the sign. In r²SCAN, PBEsol and RPBE that flux has a lower activation energy along the boundary. They span 0.26 eV, or 11% of the largest."}, "log10_rates": {"about": "The common logarithm of (kT/h) exp(−E/kT), per second, with that activation energy as E. The prefactor is assumed, and entropies and correlation are left out, so it may be off by a few powers of ten.", "at_100_C": {"easiest direction": {"r²SCAN": -23.2, "PBEsol": -25.7, "RPBE": -20.1, "spread": 5.6}, "perfect crystal": {"r²SCAN": -46.9, "PBEsol": -51.9, "RPBE": -43.2, "spread": 8.7}}, "at_400_C": {"easiest direction": {"r²SCAN": -6.8, "PBEsol": -8.3, "RPBE": -5.1, "spread": 3.2}, "perfect crystal": {"r²SCAN": -20.0, "PBEsol": -22.8, "RPBE": -17.9, "spread": 4.9}}}}, "structures": {"of": "Ti in place of Ir, with one Ir vacancy, at the boundary, relaxed in r²SCAN", "cell_A": [[10.8752, 0.0, 0.0], [5.4376, 11.5349, 0.0], [0.0, 0.0, 23.2829]], "boundary_at_z_A": 11.64, "symbols": "Ir Ir Ir Ir Ir Ir Ir Ir Ir Ir Ir Ir Ir Ir Ir Ir Ir Ir Ir Ir Ir Ir Ir Ir Ir Ir Ir Ir Ir Ir Ir Ir Ir Ir Ir Ir Ir Ir Ir Ir Ir Ir Ir Ir Ir Ir Ir Ir Ir Ir Ir Ir Ir Ir Ir Ir Ir Ir Ir Ir Ir Ir Ir Ir Ir Ir Ir Ir Ir Ir Ir Ir Ir Ir Ir Ir Ir Ir Ir Ir Ir Ir Ir Ir Ir Ir Ir Ir Ir Ir Ir Ir Ir Ir Ir Ir Ir Ir Ir Ir Ir Ir Ir Ir Ir Ir Ir Ir Ir Ir Ir Ir Ir Ir Ir Ir Ir Ir Ir Ir Ir Ir Ir Ir Ir Ir Ir Ir Ir Ir Ir Ir Ir Ir Ir Ir Ir Ir Ir Ir Ir Ir Ir Ir Ir Ir Ir Ir Ir Ir Ir Ir Ir Ir Ir Ir Ir Ir Ir Ir Ir Ir Ir Ir Ir Ir Ir Ir Ir Ir Ir Ir Ir Ir Ir Ir Ir Ir Ir Ir Ir Ir Ir Ir Ir Ir Ir Ir Ir Ir Ir Ir Ir Ir Ir Ir Ir Ir Ti", "lowest_form_A": [[2.04, 9.46, 0.51], [0.68, 4.57, 0.57], [0.68, 0.23, 0.78], [0.68, 7.23, 1.7], [2.04, 2.5, 1.78], [2.04, 4.4, 21.48], [0.68, 8.8, 21.66], [2.04, 1.82, 22.41], [2.04, 6.69, 22.83], [4.76, 9.46, 0.51], [3.4, 4.57, 0.57], [3.4, 0.23, 0.78], [3.4, 7.23, 1.7], [4.76, 2.5, 1.78], [4.76, 4.4, 21.48], [3.4, 8.8, 21.66], [4.76, 1.82, 22.41], [4.76, 6.69, 22.83], [7.48, 9.46, 0.51], [6.12, 4.57, 0.57], [6.12, 0.23, 0.78], [6.12, 7.23, 1.7], [7.48, 2.5, 1.78], [7.48, 4.4, 21.48], [6.12, 8.8, 21.66], [7.48, 1.82, 22.41], [7.48, 6.69, 22.83], [10.2, 9.46, 0.51], [8.84, 4.57, 0.57], [8.84, 0.23, 0.78], [8.84, 7.23, 1.7], [10.2, 2.5, 1.78], [10.2, 4.4, 21.48], [8.84, 8.8, 21.66], [10.2, 1.82, 22.41], [10.2, 6.69, 22.83], [0.68, 9.7, 2.73], [2.04, 5.19, 2.88], [0.68, 0.72, 3.4], [2.04, 7.77, 3.96], [0.68, 3.27, 4.19], [2.04, 10.39, 4.9], [0.68, 5.85, 5.2], [2.04, 1.37, 5.66], [0.68, 8.45, 6.21], [2.04, 3.9, 6.47], [0.68, 10.99, 7.15], [2.03, 6.52, 7.49], [0.67, 1.96, 7.95], [2.04, 9.06, 8.52], [0.67, 4.58, 8.63], [0.68, 7.14, 9.82], [2.03, 2.82, 10.04], [0.7, 9.68, 10.78], [0.67, 4.88, 11.18], [0.72, 1.87, 12.07], [2.04, 7.0, 12.2], [2.07, 11.28, 12.44], [2.04, 4.29, 13.31], [0.68, 9.03, 13.47], [2.03, 1.83, 14.32], [0.68, 6.33, 14.51], [2.04, 10.82, 15.03], [0.67, 3.74, 15.56], [2.04, 8.25, 15.81], [0.66, 1.16, 16.48], [2.04, 5.67, 16.83], [0.69, 10.16, 17.26], [2.04, 3.09, 17.84], [0.68, 7.62, 18.1], [2.03, 0.56, 18.74], [0.68, 5.01, 19.12], [2.04, 9.57, 19.54], [0.68, 2.49, 20.15], [2.04, 6.95, 20.28], [0.68, 11.44, 21.06], [3.4, 9.7, 2.73], [4.76, 5.19, 2.88], [3.4, 0.72, 3.4], [4.76, 7.77, 3.96], [3.4, 3.27, 4.19], [4.75, 10.38, 4.89], [3.4, 5.85, 5.2], [4.76, 1.37, 5.65], [3.4, 8.45, 6.21], [4.77, 3.91, 6.46], [3.41, 10.99, 7.16], [4.78, 6.53, 7.5], [3.39, 1.97, 7.93], [4.77, 9.06, 8.52], [3.4, 4.59, 8.62], [4.74, 0.08, 9.46], [3.4, 7.14, 9.82], [4.76, 2.76, 10.03], [3.39, 9.69, 10.79], [3.4, 4.89, 11.18], [3.39, 1.9, 12.08], [4.76, 6.98, 12.21], [7.48, 11.16, 12.45], [4.76, 4.28, 13.32], [3.4, 9.02, 13.46], [4.75, 1.83, 14.33], [3.4, 6.32, 14.52], [4.75, 10.82, 15.03], [3.4, 3.75, 15.57], [4.76, 8.24, 15.81], [3.4, 1.15, 16.51], [4.76, 5.68, 16.83], [3.4, 10.16, 17.26], [4.76, 3.09, 17.84], [3.4, 7.62, 18.1], [4.77, 0.56, 18.74], [3.4, 5.01, 19.12], [4.76, 9.57, 19.54], [3.4, 2.49, 20.15], [4.76, 6.95, 20.28], [3.4, 11.44, 21.08], [6.12, 9.7, 2.72], [7.48, 5.19, 2.88], [6.12, 0.73, 3.4], [7.48, 7.78, 3.97], [6.12, 3.28, 4.18], [7.48, 10.39, 4.91], [6.12, 5.84, 5.2], [7.48, 1.37, 5.65], [6.12, 8.46, 6.22], [7.48, 3.9, 6.47], [6.13, 10.99, 7.18], [7.48, 6.52, 7.48], [6.13, 1.96, 7.94], [7.48, 9.09, 8.54], [6.12, 4.57, 8.64], [7.49, 0.12, 9.52], [6.12, 7.12, 9.82], [7.5, 2.75, 10.1], [6.1, 9.65, 10.8], [6.12, 4.87, 11.18], [6.1, 1.97, 12.11], [7.48, 7.02, 12.18], [7.48, 4.28, 13.3], [6.12, 9.02, 13.49], [7.52, 1.82, 14.25], [6.12, 6.33, 14.51], [7.48, 10.82, 15.08], [6.12, 3.74, 15.56], [7.48, 8.24, 15.82], [6.13, 1.16, 16.49], [7.48, 5.68, 16.83], [6.11, 10.16, 17.27], [7.48, 3.09, 17.83], [6.12, 7.62, 18.1], [7.48, 0.56, 18.76], [6.12, 5.01, 19.12], [7.48, 9.58, 19.54], [6.12, 2.49, 20.15], [7.48, 6.95, 20.28], [6.12, 11.44, 21.07], [8.84, 9.7, 2.73], [10.2, 5.19, 2.88], [8.84, 0.73, 3.39], [10.19, 7.78, 3.96], [8.84, 3.27, 4.19], [10.2, 10.39, 4.88], [8.84, 5.84, 5.2], [10.2, 1.37, 5.65], [8.83, 8.46, 6.22], [10.19, 3.91, 6.46], [8.83, 10.99, 7.18], [10.19, 6.54, 7.49], [8.84, 1.96, 7.97], [10.19, 9.06, 8.52], [8.84, 4.57, 8.65], [10.22, 0.09, 9.49], [8.84, 7.11, 9.81], [10.18, 2.76, 10.11], [8.86, 9.64, 10.79], [8.84, 4.86, 11.19], [10.17, -0.29, 12.45], [10.19, 6.98, 12.21], [10.22, 11.23, 12.44], [10.19, 4.29, 13.3], [8.84, 9.0, 13.49], [10.16, 1.82, 14.23], [8.84, 6.32, 14.51], [10.2, 10.81, 15.04], [8.84, 3.73, 15.54], [10.2, 8.25, 15.82], [8.84, 1.16, 16.48], [10.19, 5.68, 16.83], [8.84, 10.16, 17.27], [10.19, 3.09, 17.83], [8.84, 7.62, 18.1], [10.19, 0.56, 18.76], [8.84, 5.01, 19.12], [10.2, 9.58, 19.54], [8.84, 2.49, 20.15], [10.2, 6.95, 20.28], [8.84, 11.44, 21.06], [2.04, 0.18, 9.69]], "top_of_the_easiest_route_A": [[2.04, 9.46, 0.51], [0.68, 4.57, 0.57], [0.68, 0.23, 0.78], [0.68, 7.23, 1.7], [2.04, 2.5, 1.78], [2.04, 4.4, 21.48], [0.68, 8.8, 21.66], [2.04, 1.82, 22.41], [2.04, 6.69, 22.83], [4.76, 9.46, 0.51], [3.4, 4.57, 0.57], [3.4, 0.23, 0.78], [3.4, 7.23, 1.7], [4.76, 2.5, 1.78], [4.76, 4.4, 21.48], [3.4, 8.8, 21.66], [4.76, 1.82, 22.41], [4.76, 6.69, 22.83], [7.48, 9.46, 0.51], [6.12, 4.57, 0.57], [6.12, 0.23, 0.78], [6.12, 7.23, 1.7], [7.48, 2.5, 1.78], [7.48, 4.4, 21.48], [6.12, 8.8, 21.66], [7.48, 1.82, 22.41], [7.48, 6.69, 22.83], [10.2, 9.46, 0.51], [8.84, 4.57, 0.57], [8.84, 0.23, 0.78], [8.84, 7.23, 1.7], [10.2, 2.5, 1.78], [10.2, 4.4, 21.48], [8.84, 8.8, 21.66], [10.2, 1.82, 22.41], [10.2, 6.69, 22.83], [0.68, 9.69, 2.73], [2.04, 5.18, 2.87], [0.68, 0.71, 3.39], [2.04, 7.76, 3.96], [0.68, 3.26, 4.18], [2.04, 10.37, 4.89], [0.68, 5.82, 5.19], [2.04, 1.36, 5.63], [0.67, 8.45, 6.21], [2.04, 3.89, 6.46], [0.66, 10.97, 7.18], [2.04, 6.51, 7.48], [0.68, 1.93, 7.91], [2.02, 9.06, 8.52], [0.68, 4.56, 8.62], [0.68, 7.07, 9.78], [2.04, 2.77, 10.0], [0.71, 9.52, 10.83], [0.67, 4.86, 11.19], [0.69, 2.01, 12.12], [2.04, 7.0, 12.16], [1.94, 11.32, 12.33], [2.03, 4.32, 13.34], [0.69, 9.03, 13.53], [2.05, 1.82, 14.34], [0.67, 6.37, 14.5], [2.02, 10.84, 15.01], [0.68, 3.76, 15.59], [2.04, 8.27, 15.83], [0.68, 1.16, 16.53], [2.04, 5.69, 16.83], [0.68, 10.17, 17.27], [2.04, 3.1, 17.85], [0.68, 7.64, 18.1], [2.04, 0.57, 18.78], [0.68, 5.02, 19.12], [2.04, 9.58, 19.53], [0.68, 2.49, 20.16], [2.04, 6.95, 20.28], [0.68, 11.44, 21.08], [3.4, 9.69, 2.73], [4.76, 5.18, 2.87], [3.4, 0.71, 3.39], [4.76, 7.76, 3.97], [3.4, 3.26, 4.18], [4.75, 10.37, 4.88], [3.4, 5.84, 5.19], [4.76, 1.35, 5.65], [3.4, 8.45, 6.22], [4.76, 3.9, 6.45], [3.4, 10.97, 7.15], [4.77, 6.52, 7.48], [3.4, 1.96, 7.87], [4.77, 9.05, 8.52], [3.42, 4.57, 8.63], [3.41, 7.12, 9.8], [4.75, 2.65, 10.01], [3.4, 9.67, 10.78], [3.4, 4.86, 11.18], [3.36, 2.17, 12.16], [4.76, 6.98, 12.2], [4.75, 11.3, 12.39], [4.76, 4.3, 13.34], [3.4, 9.07, 13.44], [4.76, 1.82, 14.36], [3.4, 6.36, 14.5], [4.76, 10.83, 15.02], [3.4, 3.76, 15.59], [4.76, 8.27, 15.82], [3.4, 1.16, 16.53], [4.76, 5.69, 16.83], [3.4, 10.17, 17.26], [4.76, 3.1, 17.85], [3.4, 7.64, 18.1], [4.76, 0.57, 18.78], [3.4, 5.02, 19.12], [4.76, 9.57, 19.54], [3.4, 2.49, 20.16], [4.76, 6.95, 20.28], [3.4, 11.44, 21.08], [6.12, 9.69, 2.73], [7.48, 5.19, 2.88], [6.12, 0.71, 3.39], [7.48, 7.76, 3.97], [6.12, 3.26, 4.17], [7.48, 10.37, 4.89], [6.12, 5.83, 5.19], [7.48, 1.36, 5.62], [6.13, 8.45, 6.23], [7.47, 3.88, 6.46], [6.14, 10.97, 7.18], [7.48, 6.49, 7.47], [6.12, 1.94, 7.9], [7.51, 9.1, 8.55], [6.1, 4.56, 8.64], [7.38, 0.06, 9.47], [6.11, 7.11, 9.8], [7.48, 2.72, 10.0], [6.11, 9.66, 10.78], [6.12, 4.86, 11.19], [6.13, 2.2, 12.16], [7.48, 7.04, 12.14], [7.6, 11.23, 12.38], [7.49, 4.32, 13.35], [6.12, 9.07, 13.46], [7.47, 1.82, 14.34], [6.12, 6.36, 14.5], [7.49, 10.83, 15.06], [6.12, 3.76, 15.6], [7.48, 8.26, 15.84], [6.12, 1.16, 16.53], [7.48, 5.69, 16.83], [6.11, 10.17, 17.27], [7.48, 3.1, 17.85], [6.12, 7.64, 18.1], [7.48, 0.57, 18.78], [6.12, 5.02, 19.12], [7.48, 9.58, 19.54], [6.12, 2.49, 20.16], [7.48, 6.96, 20.28], [6.12, 11.44, 21.08], [8.84, 9.69, 2.72], [10.2, 5.18, 2.88], [8.84, 0.72, 3.38], [10.19, 7.77, 3.97], [8.84, 3.26, 4.18], [10.2, 10.37, 4.88], [8.83, 5.82, 5.19], [10.2, 1.36, 5.63], [8.84, 8.46, 6.22], [10.19, 3.9, 6.45], [8.84, 11.0, 7.18], [10.19, 6.52, 7.48], [8.84, 1.93, 7.91], [10.18, 9.07, 8.54], [8.83, 4.54, 8.62], [10.24, 0.06, 9.46], [8.84, 7.04, 9.76], [10.21, 2.72, 10.01], [8.82, 9.41, 10.9], [8.84, 4.84, 11.19], [8.84, 2.09, 12.15], [10.2, 7.08, 12.15], [10.16, 11.59, 11.52], [10.2, 4.29, 13.34], [8.83, 9.02, 13.57], [10.2, 1.83, 14.35], [8.84, 6.36, 14.5], [10.2, 10.84, 15.02], [8.84, 3.76, 15.59], [10.2, 8.28, 15.82], [8.84, 1.16, 16.53], [10.2, 5.69, 16.83], [8.84, 10.17, 17.27], [10.2, 3.1, 17.85], [8.84, 7.63, 18.1], [10.19, 0.57, 18.78], [8.84, 5.02, 19.13], [10.2, 9.58, 19.54], [8.84, 2.49, 20.16], [10.2, 6.96, 20.28], [8.84, 11.44, 21.08], [2.18, 0.09, 9.63]]}, "notes_on_the_results": {"doubts": ["For Ti as an interstitial, or on a site beside an interstitial Ir atom, at the boundary: the host can rebuild around it into a structure that is 1.35 eV lower in r²SCAN, at the relaxations' settings. That was set aside, so its forms here are only metastable, and a route through rebuilt ones might have a lower top.", "For Ti as an interstitial, or on a site beside an interstitial Ir atom, at the boundary: its highest hop along [22-1] moves 4 atoms at once, by 8.9 Å in all, in a cell only 10.9 Å wide, so its barrier may depend on that width."]}, "run_times": ["search for forms and paths on the learned potential PET-MAD, 27 runs (107 to 201 atoms): 2 to 6,806 s each on 8 vCPUs (AMD EPYC, Intel Xeon).", "search for forms and paths on the learned potential PET-MAD, 2 runs (199 to 201 atoms): 7,075 to 14,021 s each on 16 vCPUs (AMD EPYC).", "force constants on the learned potential PET-MAD, from which DFT's optimiser starts, 36 runs (199 to 201 atoms): 62 to 447 s each on 8 vCPUs (AMD EPYC, AMD EPYC 9755, Intel Xeon).", "r²SCAN relaxations of forms, paths and saddles in the DFT code, 42 runs (199 to 201 atoms): 11 to 573 s each on one H100.", "r²SCAN single point, with a search for lower electronic states, in the DFT code, 33 runs (107 to 201 atoms): 44 to 98 s each on one H100.", "PBEsol stresses of the perfect crystal, for its lattice, in the DFT code (1 atoms): 5 s on 16 vCPUs (AMD EPYC).", "PBEsol single point, with a search for lower electronic states, in the DFT code, 9 runs (199 to 201 atoms): 31 to 44 s each on one H100.", "RPBE stresses of the perfect crystal, for its lattice, in the DFT code (1 atoms): 5 s on 16 vCPUs (AMD EPYC).", "RPBE single point, with a search for lower electronic states, in the DFT code, 9 runs (199 to 201 atoms): 32 to 42 s each on one H100.", "r²SCAN single point, with a search for lower electronic states, in the DFT code, 2 runs (108 to 200 atoms): 49 to 76 s each on one H200.", "PBEsol single point, with a search for lower electronic states, in the DFT code (200 atoms): 31 s on one H200.", "RPBE single point, with a search for lower electronic states, in the DFT code (200 atoms): 30 s on one H200.", "r²SCAN relaxations of forms, paths and saddles in the DFT code, 10 runs (107 to 108 atoms): 241 to 1,097 s each on 8 vCPUs (AMD EPYC, AMD EPYC 9755).", "PBEsol single point, with a search for lower electronic states, in the DFT code, 5 runs (107 to 108 atoms): 218 to 411 s each on 8 vCPUs (AMD EPYC, AMD EPYC 9755, Intel Xeon).", "RPBE single point, with a search for lower electronic states, in the DFT code, 5 runs (107 to 108 atoms): 221 to 551 s each on 8 vCPUs (AMD EPYC, AMD EPYC 9755, Intel Xeon)."]}